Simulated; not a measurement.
{"formula": "YAuGe", "space_group": "P-62m", "property": "band gap", "method": {"name": "HSE06, without phonons or spin–orbit coupling, but for the values that name the coupling", "program": "dft", "known_error": "In our tests HSE06 closed several narrow gaps, of up to 0.3 eV, and an optical one of 0.75 eV. A zero can also be false where the real crystal has a lower symmetry."}, "caution": "The crystal's structure or ground state is in some doubt; see the notes after the results.", "structure": {"cell": {"a": 7.144, "c": 4.156}, "sites": [["Y", "3f", 0.4094, 0, 0], ["Au", "3g", 0.7356, 0, 0.5], ["Ge", "1a", 0, 0, 0], ["Ge", "2d", "1/3", "2/3", 0.5]], "relaxed_in": "r²SCAN", "starting_structure": "a calculated one from the Open Quantum Materials Database"}, "values": {"band_gap_eV": 0.0, "band_gap_with_spin_orbit_eV": 0.0}, "measured": ["Measured on YGeAu (P63mc): band gap 0 eV (a metal, no gap)."], "ground_state": {"method": "r²SCAN", "program": "dft", "energy_above_hull_meV_per_atom": 35, "band_gap_eV": 0.0, "band_gap_with_spin_orbit_eV": 0.0, "magnetic_order": "none"}, "notes_on_the_results": {"notes": ["The valence and conduction bands overlap, by at least 0.22 eV.", "When HSE06 is made self-consistent with spin–orbit coupling, any gap is still under 0.05 eV.", "The remaining notes are on the crystal's structure and ground state.", "The crystal lies 35 meV per atom above another structure of this formula, a measured one (COD 1510171) in space group P6_3mc."]}, "run_times": {"this_property": ["HSE06 single point with band energies (9 atoms, 112 k-points, bands at 8 k-points): 52 s on 16 vCPUs (AMD EPYC).", "HSE06+SOC single point with band energies (9 atoms, 112 k-points, bands at 3 k-points): 3.4 min on 32 vCPUs (AMD EPYC).", "Together these used 2.0 vCPU-hours."]}}